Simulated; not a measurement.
{"formula": "NaC2O3N2H3", "space_group": "P2_1/m", "property": "Bader charges", "method": {"name": "r²SCAN, with Bader's analysis of the density", "program": "our DFT code", "known_error": "In our tests on over 100 crystals, our DFT code's and VASP's mean charges of an element differed by 0.01 e in the median, and by about 0.3 e at most, in perchlorates, where our DFT code's match a calculation with all the electrons."}, "notes": ["Sites are numbered by element in the order of the structure's list, and are given only where an element's atoms differ by 0.05 e or more.", "A Bader charge is not an oxidation state: in a salt it's usually smaller, and in an alloy it also counts how the atoms share the space.", "Our own script averages the atoms' charges, and gives any maximum of the density on a bond between two like atoms of a non-metal or metalloid to those atoms.", "The remaining notes are on the crystal's structure and ground state.", "The gap in r²SCAN is typically 20 to 30% too narrow, by our tests."], "structure": {"cell": {"a": 4.983, "b": 6.316, "c": 7.29, "beta": 107.07}, "sites": [["Na", "2a", 0, 0, 0], ["C", "2e", 0.2262, 0.25, 0.44], ["C", "2e", 0.4515, 0.25, 0.6116], ["O", "2e", 0.1673, 0.25, 0.809], ["O", "2e", 0.5348, 0.25, 0.2719], ["O", "2e", 0.6276, 0.25, 0.935], ["N", "2e", 0.2541, 0.25, 0.2685], ["N", "2e", 0.4093, 0.25, 0.7826], ["H", "2e", 0.011, 0.25, 0.4447], ["H", "2e", 0.5339, 0.25, 0.1355], ["H", "2e", 0.6684, 0.25, 0.6138]], "relaxed_in": "r²SCAN", "starting_structure": "a measured one from the Crystallography Open Database"}, "values": {"mean_charges_e": {"Na": 0.89, "C": 0.56, "O": -0.74, "N": -0.35, "H": 0.3}, "charges_of_unlike_sites_e": {"C1": 0.64, "C2": 0.48, "O1": -0.68, "O2": -0.81, "O3": -0.73, "N1": -0.71, "N2": 0.02, "H1": 0.13, "H2": 0.63, "H3": 0.14}, "mean_basin_volumes_Å3": {"Na": 8.6, "C": 9.7, "O": 15.5, "N": 11.1, "H": 4.3}}, "ground_state": {"method": "r²SCAN", "program": "our DFT code", "energy_above_hull_meV_per_atom": 579, "magnetic_order": "none"}, "run_times": {"this_property": ["Our DFT code, r²SCAN single point with Bader charges (22 atoms, 180 k-points): 13 s on 16 vCPUs (AMD EPYC)."]}}